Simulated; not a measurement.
{"formula": "Sr2SnBiN", "space_group": "P4/mmm", "property": "Mössbauer parameters", "of": {"nucleus": "119Sn"}, "method": {"name": "r²SCAN+rVV10", "program": "dft", "known_error": "In our tests its isomer shifts missed 27 measured ones by 0.12 mm/s on average, and its splittings were typically a quarter off, and too large for tin(II)."}, "notes": ["The parameters are for atoms at rest. Velocities are for the γ ray of 23.87 keV. The splitting has the sign of eQVzz, for the excited level's tabulated quadrupole moment Q of −132 mb (Stone, IAEA, INDC(NDS)-0833, 2021).", "The isomer shift is against CaSnO₃ or SnO₂, from the density at the nucleus by a straight line that is fitted to the measured shifts of 27 sites. How well it ranks similar crystals hasn't been tested.", "Spin–orbit coupling is left out, which can move the gradients at and beside Sn and Bi. In our tests it moved some heavy elements' by next to nothing, and Bi's in Bi₂Se₃ by over half."], "structure": {"cell": {"a": 5.283, "c": 4.638}, "sites": [["Sr", "2e", 0, 0.5, 0.5], ["Sn", "1a", 0, 0, 0], ["Bi", "1c", 0.5, 0.5, 0], ["N", "1b", 0, 0, 0.5]], "relaxed_in": "r²SCAN+rVV10", "starting_structure": "a calculated one from the Alexandria database"}, "values": {"sites": {"Sn": {"isomer_shift_mm_per_s": 2.53, "quadrupole_splitting_mm_per_s": 0.39, "Vzz_1e21_V_per_m2": -4.68, "asymmetry": 0, "Vzz_axis": "along c (towards a neighbouring N)"}}}, "ground_state": {"method": "r²SCAN+rVV10", "program": "dft", "energy_above_hull_meV_per_atom": 99, "magnetic_order": "none"}, "notes_on_the_results": {"notes": ["At Sn, a coarser mesh of k-points changes the quadrupole splitting by 0.05 mm/s.", "By Löwdin's projections, Sn's valence shell holds 1.42 s and 2.12 p electrons, of which the p orbital along the axis of Vzz holds 0.60 electrons, and the two across it 0.76 each on average. These counts move charge from anions to cations, so they compare only between sites with like neighbours, and to about 0.03 electron. In our tests an imbalance of under 0.2 electron followed the gradient poorly. In a few test crystals an s electron was worth about +3.6 mm/s of shift, and a p electron −0.4."]}, "run_times": {"this_property": ["r²SCAN+rVV10 single point with electric field gradients (5 atoms, 2,904 k-points): 9 s on 16 vCPUs (AMD EPYC).", "r²SCAN+rVV10 single point with electric field gradients (5 atoms, 1,400 k-points): 22 s on 4 vCPUs (Intel Xeon).", "r²SCAN+rVV10 single point (5 atoms, 686 k-points): 22 s on 4 vCPUs (Intel Xeon).", "Together these used 5.3 vCPU-minutes."]}}